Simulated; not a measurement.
{"formula": "ScTeSe4", "space_group": "C2/m", "property": "surface energy and work function", "of": {"face": "(1 0 0)", "termination": "Se, with Se at 0.09 Å and ScTe at 1.62 Å beneath it as cut"}, "method": {"name": "r²SCAN+rVV10 on a slab", "program": "dft", "known_error": "In our r²SCAN tests, work functions were 0.2 eV too low on average and up to 0.7 (37 faces of 16 crystals), and five elements' mean surface energies within 21% of measurement; compounds' are untested."}, "notes": ["The surface stress is rough: in our test on one face of a metal, it went from 0.8 to 1.9 N/m with the mesh and the thickness.", "Layers, chains or molecules can stay where the learned potential left them, with forces under the limit, so the outer atoms' moves are unsure.", "The cut breaks no bond between nearest neighbours.", "The slab is bare and stoichiometric. A learned potential (PET-OMat) chose its cut and starting positions, from which r²SCAN+rVV10 relaxed it. A reconstruction may have been missed, and no other thickness was tried.", "The values leave out spin–orbit coupling."], "values": {"surface_energy_J_per_m2": 0.17, "cleavage_energy_meV_per_A2": 21.5, "work_function_eV": 6.15, "tensile_surface_stress_averaged_over_directions_N_per_m": 0.4, "outer_atoms_move_out_from_slab_middle_A": {"Se": 0.0}}, "structure": {"cell": {"a": 12.078, "b": 3.825, "c": 6.755, "beta": 96.62}, "sites": [["Sc", "2a", 0, 0, 0], ["Te", "2d", 0, 0.5, 0.5], ["Se", "4i", 0.135, 0, 0.3532], ["Se", "4i", 0.3728, 0, 0.1378]], "relaxed_in": "r²SCAN+rVV10", "starting_structure": "a calculated one from the Alexandria database", "slab": {"atoms": 18, "thickness_A": 18.0, "surface_cell": {"a": 3.82, "b": 6.75, "gamma": 90.0}}}, "ground_state": {"method": "r²SCAN+rVV10", "program": "dft", "energy_above_hull_meV_per_atom": 109, "magnetic_order": "none"}, "run_times": {"this_property": ["The learned potential PET-OMat, first guess at the structure, which DFT may not use (6 atoms): 9 s on 4 vCPUs (Intel Xeon).", "The learned potential PET-OMat, screening and relaxations of candidate slabs, 3 runs (at most 112 atoms): from 20 s (1 face) to 2.8 min (14 faces) on 16 vCPUs, summing to 4.0 min.", "r²SCAN+rVV10 relaxation in a fixed cell, 3 runs (cell with vacuum): from 54 s (18 atoms, 60 k-points, 4 steps) to 3.5 min (60 atoms, 15 k-points, 8 steps) on 16 vCPUs, summing to 6.6 min.", "r²SCAN+rVV10 single point, 6 runs: from 17 s (6 atoms, 1,320 k-points) to 5.3 min (60 atoms, 28 k-points, cell with vacuum) on 16 vCPUs, summing to 11 min.", "Together these used 5.7 vCPU-hours.", "These runs were for 3 cuts of its faces together."]}}